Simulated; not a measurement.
{"formula": "Sr3FeSbO7", "space_group": "I4mm", "property": "relaxed structure and formation energy", "method": {"name": "r²SCAN+U (U = 2.5 eV on Fe)", "program": "dft", "known_error": "On oxides and halides with a U in our tests, it missed measured formation enthalpies by 0.03 eV per atom and volumes by 1% on average. Its competing phases and elements may have used one too. Put on one zero, their energies agreed within 0.13 meV per atom in nine of ten, but about one magnetic run in fifty ended in another state."}, "notes": ["A learned potential took the relaxation's first steps, and DFT finished it. No distortion of lower symmetry was looked for, except any that an order of spins or orbitals brings, so the crystal may be unstable against one.", "The values with spin–orbit coupling rest on a further run, with no atom moved and the spins started along c. All the others leave it out.", "The hull is built from a list of measured and predicted phases of these elements, in the same method. Most of those were relaxed by a learned potential and then loosely by DFT, which in a few left the potential's cell as it was.", "The energies of the metals with a U, and of O₂, F₂ and Cl₂, each have a shift that is fitted to measured formation enthalpies.", "A label such as Sr1 counts that element's sites, in the structure's order.", "The formation energy is relative to fcc Sr (ferromagnetic in r²SCAN, unlike the real metal; the moments lower that metal by about 8 meV per Sr atom), Fe's fitted energy, rhombohedral Sb and O₂'s fitted energy.", "Our list of phases has no other structure of this formula, so none was compared.", "Its gap is called direct or indirect in the zone of the magnetic cell, which is twice as large as the crystal's primitive cell and folds its bands.", "In our tests on oxides, the gap in r²SCAN with a U missed measured ones by 0.5 eV on average, and was about as often too wide as too narrow.", "r²SCAN+U can choose the wrong magnetic order, or give one to a crystal that really has none."], "structure": {"cell": {"a": 3.942, "c": 21.156}, "sites": [["Sr", "2a", 0, 0, 0], ["Sr", "2a", 0, 0, 0.1647], ["Sr", "2a", 0, 0, 0.3718], ["Fe", "2a", 0, 0, 0.5752], ["Sb", "2a", 0, 0, 0.7806], ["O", "2a", 0, 0, 0.4826], ["O", "2a", 0, 0, 0.6905], ["O", "2a", 0, 0, 0.8748], ["O", "4b", 0, 0.5, 0.085], ["O", "4b", 0, 0.5, 0.2858]], "relaxed_in": "r²SCAN+U (U = 2.5 eV on Fe)", "before_relaxation": {"source": "a calculated one, made by putting other elements into a structure from the Materials Project or the Crystallography Open Database and relaxing it with the learned potential PET-OMat", "space_group": "I4mm", "cell": {"a": 3.994, "c": 21.426}, "sites": [["Sr", "2a", 0, 0, 0], ["Sr", "2a", 0, 0, 0.1641], ["Sr", "2a", 0, 0, 0.3724], ["Fe", "2a", 0, 0, 0.5748], ["Sb", "2a", 0, 0, 0.7824], ["O", "2a", 0, 0, 0.4832], ["O", "2a", 0, 0, 0.6921], ["O", "2a", 0, 0, 0.8769], ["O", "4b", 0, 0.5, 0.0853], ["O", "4b", 0, 0.5, 0.2889]]}}, "values": {"formation_energy_eV_per_atom": -2.538, "energy_above_hull_meV_per_atom": 36, "band_gap_eV": 1.64, "gap_is_direct": false, "least_direct_gap_eV": 2.19, "density_g_per_cm3": 5.58, "volume_Å3_per_atom": 13.7, "magnetic_order": "antiferromagnetic", "kind_of_order_is_decided_in_this_method": true, "net_moment_μB_per_formula_unit": 0.0, "formation_energy_with_spin_orbit_eV_per_atom": -2.535, "band_gap_with_spin_orbit_eV": 1.63, "dimensions_of_bonding": 3, "is_polar": true, "nearest_neighbours_Å": {"Sb–O": 1.91, "Fe–O": 1.96, "Sr–O": 2.35}, "neighbours": {"Sr1": "9 O (1 at 2.65, 4 at 2.67 and 4 at 2.81 Å)", "Sr2": "12 O (4 at 2.59, 4 at 2.84 and 4 at 3.23 Å) [SrO₁₂ cuboctahedron]", "Sr3": "9 O (1 at 2.35, 4 at 2.68 and 4 at 2.79 Å)", "Fe": "6 O (1 at 1.96, 4 at 1.98 and 1 at 2.44 Å) [FeO₆ octahedron, uneven bonds, angles 84 to 96°]", "Sb": "6 O (1 at 1.91, 4 at 1.97 and 1 at 1.99 Å) [SbO₆ octahedron, angles 87 to 93°]", "O1": "1 Fe at 1.96 Å and 5 Sr (1 at 2.35 and 4 at 2.81 Å)", "O2": "1 Sb at 1.91 Å, 1 Fe at 2.44 Å (Sb–O–Fe 180°) and 4 Sr at 2.84 Å", "O3": "1 Sb at 1.99 Å and 5 Sr (1 at 2.65 and 4 at 2.79 Å)", "O4": "2 Fe at 1.98 Å (168° apart) and 4 Sr (2 at 2.59 and 2 at 2.67 Å)", "O5": "2 Sb at 1.97 Å (174° apart) and 4 Sr (2 at 2.68 and 2 at 3.23 Å)"}, "shortest_distances_of_other_pairs_Å": {"Sr–Fe": 3.21, "Sr–Sb": 3.39, "Sr–Sr": 3.48, "Fe–Fe": 3.94, "Sb–Sb": 3.94}, "lowest_mixture_of_other_formulas": [{"formula": "Sr4FeSbO8", "space_group": "Cmmm", "share_of_atoms": 0.583, "formation_energy_eV_per_atom": -2.653, "structure_is_by_analogy": true}, {"formula": "Sr2FeSbO6", "space_group": "C2/m", "share_of_atoms": 0.417, "formation_energy_eV_per_atom": -2.463, "structure_is_from": "the Materials Project"}], "energy_above_that_mixture_meV_per_atom": 36}, "notes_on_the_results": {"notes": ["Through its 9 O, Sr1 shares faces with 5 Sr and 4 Fe, edges with 4 Sr, and corners with 8 Sr and 1 Sb. Through its 12 O, Sr2 shares faces with 6 Sr, 4 Fe and 4 Sb, and corners with 12 Sr. Through its 9 O, Sr3 shares faces with 5 Sr and 4 Sb, edges with 4 Sr, and corners with 8 Sr and 1 Fe. Through its 6 O, Fe shares faces with 8 Sr, and corners with 1 Sr, 4 Fe (Fe–O–Fe 168°) and 1 Sb. Through its 6 O, Sb shares faces with 8 Sr, and corners with 1 Sr, 1 Fe and 4 Sb (Sb–O–Sb 174°).", "Occupations of the d shells' natural orbitals, out of 1 for each spin, with U = 2.5 eV on Fe: Fe, majority 1.00 × 3, 0.99, 0.98 and minority 0.29, 0.24, 0.12 × 2, 0.11."]}, "run_times": {"relaxation_and_ground_state": ["r²SCAN+U single point, 11 runs (spin-polarised): from 6 s (12 atoms, 64 k-points) to 86 s (24 atoms, 64 k-points, light settings) on 4 vCPUs, summing to 5.9 min.", "r²SCAN+U search for the lowest filling of the orbitals (12 atoms, 25 k-points, spin-polarised, light settings): 11 s on 4 vCPUs (Intel Xeon 6975P-C).", "r²SCAN+U relaxation, 2 runs (spin-polarised): 55 s (24 atoms, 32 k-points, 7 steps) and 63 s (12 atoms, 128 k-points, 6 steps) on 4 vCPUs (Intel Xeon).", "r²SCAN+U single point (12 atoms, 128 k-points, light settings): 19 s on 4 vCPUs (AMD EPYC).", "r²SCAN+U single point with band energies, 3 runs (24 atoms, spin-polarised): from 17 s (24 k-points, bands at 10 k-points) to 72 s (128 k-points, bands at 32 k-points) on 16 vCPUs, summing to 2.5 min.", "r²SCAN+U+SOC single point with band energies (24 atoms, 24 k-points, bands at 10 k-points): 9.1 min on 4 vCPUs (Intel Xeon 6975P-C).", "Together these used 1.8 vCPU-hours."]}}